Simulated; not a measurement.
{"formula": "C8H7CuF3N4O4S", "space_group": "Cc", "property": "relaxed structure and formation energy", "method": {"name": "r²SCAN+rVV10", "program": "dft", "known_error": "On molecular and organic crystals with hydrogen in our tests, none with a Hubbard U, it put 14 formation energies 0.1 eV per atom below their measured enthalpies, and made volumes 5% too small, on average. Its competing phases and elements may have used any of our builds. Put on one zero, their energies agreed within 0.13 meV per atom in nine of ten, but about one magnetic run in fifty ended in another state."}, "notes": ["The hull is built from a list of measured and predicted phases of these elements, in the same method. Most of those were relaxed by a learned potential and then loosely by DFT, which in a few left the potential's cell as it was.", "In our tests the cohesive energies of 22 transition metals missed by 0.4 eV per atom on average, and a compound carries its elements' errors in proportion.", "The formation energy leaves out zero-point energy, which matters with so much hydrogen.", "An organic compound can lie far above the hull and still keep, since its bonds change only over high barriers.", "The groups are judged by their atoms' distances, and leave out bonds to metals.", "A label such as C1 counts that element's sites, in the structure's order.", "The formation energy is relative to fcc Cu, graphite, O₂ molecules, N₂ molecules, H₂ molecules, orthorhombic S₈ and F₂ molecules.", "Our list of phases has no other structure of this formula, so none was compared.", "r²SCAN binds monovalent Cu in oxides too weakly against divalent Cu and the metal, by about 0.1 eV for each Cu atom in our test against measurement. So it makes Cu₂O unstable against CuO and Cu, though the real one is stable.", "Without a U, the gap in r²SCAN+rVV10 of a compound with moments on an open d shell can be several times too narrow.", "r²SCAN+rVV10 can choose the wrong magnetic order, or give one to a crystal that really has none."], "structure": {"cell": {"a": 13.041, "b": 13.958, "c": 6.688, "beta": 109.03}, "sites": [["Cu", "4a", -0.0056, 0.0034, -0.0086], ["C", "4a", 0.088, 0.2036, 0.1583], ["C", "4a", 0.1021, 0.4183, 0.369], ["C", "4a", 0.1105, 0.1874, 0.4923], ["C", "4a", 0.1441, 0.4896, 0.8923], ["C", "4a", 0.1733, 0.3429, 0.3824], ["C", "4a", 0.254, 0.4776, 0.9278], ["C", "4a", 0.2828, 0.3601, 0.4178], ["C", "4a", 0.3222, 0.0897, 0.0909], ["O", "4a", -0.0016, 0.065, 0.7408], ["O", "4a", 0.2491, 0.2581, 0.9553], ["O", "4a", 0.3718, 0.1828, 0.7934], ["O", "4a", 0.4416, 0.2412, 0.1597], ["N", "4a", 0.0469, 0.1211, 0.1839], ["N", "4a", 0.0596, 0.1113, 0.3938], ["N", "4a", 0.1303, 0.2474, 0.3491], ["N", "4a", 0.3221, 0.4494, 0.44], ["H", "4a", 0.0168, 0.4037, 0.3392], ["H", "4a", 0.0907, 0.2328, 0.0112], ["H", "4a", 0.0925, 0.4276, 0.8808], ["H", "4a", 0.1343, 0.2021, 0.6593], ["H", "4a", 0.2886, 0.4064, 0.9465], ["H", "4a", 0.3391, 0.3016, 0.4277], ["H", "4a", 0.4677, 0.3711, 0.2144], ["S", "4a", 0.3494, 0.2054, 0.9863], ["F", "4a", 0.2323, 0.0498, 0.9611], ["F", "4a", 0.3094, 0.103, 0.2796], ["F", "4a", 0.4051, 0.0292, 0.1158]], "relaxed_in": "r²SCAN+rVV10", "before_relaxation": {"source": "a measured one from the Crystallography Open Database", "space_group": "Cc", "cell": {"a": 13.288, "b": 14.09, "c": 6.75, "beta": 108.59}, "sites": [["Cu", "4a", 0, 0.0036, 0], ["C", "4a", 0.0879, 0.2034, 0.161], ["C", "4a", 0.1029, 0.42, 0.345], ["C", "4a", 0.1095, 0.1897, 0.4875], ["C", "4a", 0.1454, 0.4904, 0.8665], ["C", "4a", 0.1715, 0.3438, 0.3737], ["C", "4a", 0.2525, 0.4807, 0.9127], ["C", "4a", 0.2794, 0.3592, 0.4219], ["C", "4a", 0.3265, 0.0948, 0.0914], ["O", "4a", 0.0011, 0.0624, 0.7482], ["O", "4a", 0.2524, 0.2574, 0.9548], ["O", "4a", 0.3773, 0.187, 0.8073], ["O", "4a", 0.4369, 0.2435, 0.1622], ["N", "4a", 0.0483, 0.1214, 0.1861], ["N", "4a", 0.0617, 0.1131, 0.3962], ["N", "4a", 0.1278, 0.2481, 0.3438], ["N", "4a", 0.3203, 0.4457, 0.4422], ["H", "4a", 0.0301, 0.4109, 0.312], ["H", "4a", 0.0883, 0.2276, 0.0331], ["H", "4a", 0.102, 0.4373, 0.85], ["H", "4a", 0.1282, 0.2022, 0.6299], ["H", "4a", 0.2803, 0.4196, 0.9247], ["H", "4a", 0.3246, 0.3072, 0.4406], ["H", "4a", 0.4672, 0.3864, 0.2296], ["S", "4a", 0.3514, 0.2079, 0.9908], ["F", "4a", 0.2406, 0.054, 0.9637], ["F", "4a", 0.3095, 0.1059, 0.2709], ["F", "4a", 0.4063, 0.0369, 0.1138]]}}, "values": {"formation_energy_eV_per_atom": -0.515, "energy_above_hull_meV_per_atom": 299, "cohesive_energy_eV_per_atom": 4.75, "band_gap_eV": 1.9, "gap_is_direct": false, "least_direct_gap_eV": 1.93, "density_g_per_cm3": 2.17, "volume_Å3_per_atom": 10.28, "magnetic_order": "antiferromagnetic", "kind_of_order_is_decided_in_this_method": true, "net_moment_μB_per_formula_unit": 0.0, "covalent_groups_of_non_metals_per_formula_unit": {"C7H6N4": 1, "CF3O3S": 1, "OH": 1}, "dimensions_of_bonding": 3, "is_polar": true, "nearest_neighbours_Å": {"O–H": 0.97, "C–H": 1.08, "C–N": 1.3, "C–F": 1.33, "C–C": 1.38, "O–S": 1.45, "Cu–O": 1.9}, "neighbours": {"Cu": "2 O at 1.90 and 1.91 Å and 3 N (1 at 2.02, 1 at 2.06 and 1 at 2.26 Å)", "C1 and C3": "1 H at 1.08 Å and 2 N at 1.30 to 1.36 Å (N–C–N 109°)", "C2 and C4": "1 H at 1.08 Å and 2 C at 1.38 to 1.39 Å (C–C–C 118 to 119°)", "C5": "2 C at 1.39 Å and 1 N at 1.43 Å", "C6 and C7": "1 H at 1.08 to 1.09 Å, 1 N at 1.34 Å and 1 C at 1.38 to 1.39 Å (N–C–C 121 to 123°)", "C8": "3 F (1 at 1.33 and 2 at 1.34 Å) and 1 S at 1.84 Å", "O1": "1 H at 0.97 Å and 2 Cu at 1.90 and 1.91 Å (Cu–O–Cu 123°)", "O2, O3 and O4": "1 S at 1.45 to 1.46 Å", "N1 and N2": "1 C at 1.30 to 1.31 Å, 1 N at 1.37 Å (C–N–N 108°) and 1 Cu at 2.02 to 2.06 Å", "N3": "3 C (2 at 1.36 and 1 at 1.43 Å)", "N4": "2 C at 1.34 Å (119° apart) and 1 Cu at 2.26 Å", "H1, H2, H3, H4, H5 and H6": "1 C at 1.08 to 1.09 Å", "H7": "1 O at 0.97 Å, facing 1 O at 1.86 Å (O–H···O 166°)", "S": "3 O (1 at 1.45 and 2 at 1.46 Å) and 1 C at 1.84 Å", "F1, F2 and F3": "1 C at 1.33 to 1.34 Å"}, "shortest_distances_of_other_pairs_Å": {"Cu–Cu": 3.35}, "lowest_mixture_of_other_formulas": [{"formula": "NH4HF2", "space_group": "Pmna", "share_of_atoms": 0.333, "formation_energy_eV_per_atom": -1.183, "structure_is_from": "the Materials Project"}, {"formula": "CO2", "space_group": "Pa-3", "share_of_atoms": 0.214, "formation_energy_eV_per_atom": -1.384, "structure_is_from": "the Materials Project"}, {"formula": "C", "share_of_atoms": 0.214}, {"formula": "N2", "space_group": "P4_2/mnm", "share_of_atoms": 0.095, "formation_energy_eV_per_atom": -0.047, "structure_is_from": "the Materials Project"}, {"formula": "NH4(HF)3F", "space_group": "R3c", "share_of_atoms": 0.071, "formation_energy_eV_per_atom": -1.365, "structure_is_from": "the Materials Project"}, {"formula": "CuS", "space_group": "R-3m", "share_of_atoms": 0.071, "formation_energy_eV_per_atom": -0.291, "structure_is_from": "our own calculations"}], "energy_above_that_mixture_meV_per_atom": 299}, "measured": ["Measured at an unlisted temperature: a = 13.288 Å, b = 14.090 Å, c = 6.750 Å and β = 108.59° (Wang et al., Crystal Growth & Design, 2009; COD 4509042). The relaxed volume is 3.9% smaller. In the measured cell, the relaxed fractional coordinates put every atom but H within 0.17 Å of its measured place, and every H within 0.29 Å. A measured place of H is often rough, above all where it was found with X-rays, which hardly see H and put it too near the atom that it is bonded to."], "notes_on_the_results": {"notes": ["DFT reaches this structure both by itself and after a learned potential has taken the relaxation's first steps. No distortion of lower symmetry was looked for, except any that an order of spins or orbitals brings, so the crystal may be unstable against one.", "Through its 2 O and 3 N, Cu shares corners with 2 Cu (Cu–O–Cu 123°). Through its 3 O, S shares no corner. That count leaves out C and F.", "The CuS in the mixture lies 8 meV per atom below a measured form, which is in space group P6_3/mmc (COD 9009723).", "The band gap is indirect, from a point near k = (0.02, 0.11, 0.22) to the zone-boundary point k = (0.5, 0.5, −0.5). The least direct gap lies at the zone-boundary point k = (0.5, 0.5, −0.5). Here k is in the reciprocal axes of the conventional cell."]}, "run_times": {"relaxation_and_ground_state": ["The learned potential PET-MAD, first guess at the structure, which DFT may not use (56 atoms): 48 s on 4 vCPUs (AMD EPYC).", "r²SCAN+rVV10 single point, 14 runs: from 10 s (56 atoms, 12 k-points, light settings) to 27 s (56 atoms, 24 k-points, spin-polarised) on 16 vCPUs (AMD EPYC), summing to 4.5 min.", "r²SCAN+rVV10 relaxation, 5 runs (56 atoms, spin-polarised): from 53 s (12 k-points, 13 steps) to 2.2 min (24 k-points, 11 steps) on 16 vCPUs (AMD EPYC), summing to 7.6 min.", "r²SCAN+rVV10 single point with band energies, 3 runs (56 atoms, 75 k-points, spin-polarised): from 1.8 min (bands at 15 k-points) to 3.1 min (bands at 98 k-points) on 16 vCPUs (AMD EPYC), summing to 7.5 min.", "Together these used 5.3 vCPU-hours."]}}